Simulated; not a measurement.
{"formula": "CoCl2·2H2O", "space_group": "C2/m", "property": "band gap", "method": {"name": "HSE06, without phonons or spin–orbit coupling", "program": "dft", "known_error": "In our tests on 44 magnetic insulators of 3d metals, HSE06 missed the measured gap, mostly an edge of absorption, by 0.7 eV on average, and was usually too wide."}, "notes": ["Whether the gap is direct is judged in the zone of the magnetic cell, which is twice as large as the crystal's primitive cell and folds its bands.", "Excitations within a partly filled d shell can absorb light far below this gap.", "The remaining notes are on the crystal's structure and ground state.", "r²SCAN+U+rVV10 can choose the wrong magnetic order, or give one to a crystal that really has none."], "structure": {"cell": {"a": 7.231, "b": 8.457, "c": 3.51, "beta": 97.61}, "sites": [["Co", "2a", 0, 0, 0], ["O", "4g", 0, 0.2395, 0], ["H", "8j", 0.09, 0.3074, 0.1532], ["Cl", "4i", 0.2419, 0, 0.5619]], "relaxed_in": "r²SCAN+U+rVV10 (U = 2.3 eV on Co)", "starting_structure": "a measured one from the Crystallography Open Database"}, "values": {"band_gap_eV": 4.58, "gap_type": "indirect", "least_direct_gap_eV": 4.71, "sizes_of_the_largest_moments_within_atomic_spheres_μB": {"Co": 2.59}}, "measured": ["Measured: ordered moment 3.3 μB (for Co, roughly, in a ferrimagnetic phase that a magnetic field induces, by neutron diffraction, on a single crystal).", "Measured: ordered moment 3.3 μB (for Co)."], "ground_state": {"method": "r²SCAN+U+rVV10", "program": "dft", "energy_above_hull_meV_per_atom": 2, "band_gap_eV": 3.42, "magnetic_order": "antiferromagnetic"}, "run_times": {"this_property": ["HSE06 single point with band energies (18 atoms, 45 k-points, bands at 10 k-points, spin-polarised): 55 s on 16 vCPUs (AMD EPYC)."]}}